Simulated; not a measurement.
{"formula": "NiIr2O6", "space_group": "P321", "property": "electric field gradients and quadrupole couplings", "method": {"name": "r²SCAN+U (U = 2.4 eV on Ni)", "program": "our DFT code", "known_error": "These runs use our DFT code's usual PAW data, as the ground state did."}, "notes": ["The gradients are for atoms at rest. Vzz is the tensor's principal value of largest size. A coupling is the size of eQVzz/h, for the isotope's tabulated quadrupole moment Q (Stone, IAEA, INDC(NDS)-0833, 2021). A site's number counts its element's sites in the structure's order.", "Spin–orbit coupling is left out, which can move the gradients at and beside Ir. In our tests it moved some heavy elements' by next to nothing, and Bi's in Bi₂Se₃ by over half.", "The gradients are those of the magnetic state, whose order, uneven filling of the orbitals or slight distortion can give a site a gradient or an asymmetry that the structure's symmetry forbids. Where it makes a site's atoms differ, the largest is given. An NQR line leaves out the hyperfine field of that order, which would split it.", "The gradient at Ir depends on how its open d shell is filled, which spin–orbit coupling, left out here, can change. In our tests on four salts of Fe with nearly degenerate d orbitals, the splittings were mostly 1.6 to 3 times too large.", "The remaining notes are on the crystal's structure and ground state.", "The magnetic orders were compared without spin–orbit coupling, which is strong on Ir, and can change which is lowest.", "r²SCAN+U can choose the wrong magnetic order, or give one to a crystal that really has none."], "caution": "Some of these results are doubtful; see the notes after them.", "structure": {"cell": {"a": 8.576, "c": 4.277}, "sites": [["Ni", "1a", 0, 0, 0], ["Ni", "2d", "1/3", "2/3", 0.4949], ["Ir", "3e", 0.3463, 0, 0], ["Ir", "3f", 0.6803, 0, 0.5], ["O", "6g", 0.1039, 0.2223, 0.2415], ["O", "6g", 0.1105, 0.5695, 0.2488], ["O", "6g", 0.2161, 0.4434, 0.741]], "relaxed_in": "r²SCAN+U (U = 2.4 eV on Ni)", "starting_structure": "a calculated one from the Alexandria database"}, "values": {"sites": {"Ni1": {"Vzz_1e21_V_per_m2": -0.13, "asymmetry": 0.0, "isotope": "61Ni", "quadrupole_coupling_size_MHz": 0.524, "highest_NQR_line_MHz": 0.262}, "Ni2": {"Vzz_1e21_V_per_m2": 0.3, "asymmetry": 0.0, "isotope": "61Ni", "quadrupole_coupling_size_MHz": 1.19, "highest_NQR_line_MHz": 0.596}, "Ir1": {"Vzz_1e21_V_per_m2": 5.1, "asymmetry": 0.93, "Vzz_axis": "at 70° to its shortest bond (to O)", "isotope": "191Ir", "quadrupole_coupling_size_MHz": 101, "highest_NQR_line_MHz": 57.1}, "Ir2": {"Vzz_1e21_V_per_m2": -7.15, "asymmetry": 0.88, "Vzz_axis": "at 59° to its shortest bond (to O)", "isotope": "191Ir", "quadrupole_coupling_size_MHz": 141, "highest_NQR_line_MHz": 79.1}, "O1": {"Vzz_1e21_V_per_m2": -8.6, "asymmetry": 0.87, "isotope": "17O", "quadrupole_coupling_size_MHz": 5.32, "highest_NQR_line_MHz": 1.44}, "O2": {"Vzz_1e21_V_per_m2": 8.4, "asymmetry": 0.92, "isotope": "17O", "quadrupole_coupling_size_MHz": 5.2, "highest_NQR_line_MHz": 1.39}, "O3": {"Vzz_1e21_V_per_m2": -8.66, "asymmetry": 0.94, "isotope": "17O", "quadrupole_coupling_size_MHz": 5.36, "highest_NQR_line_MHz": 1.43}}}, "ground_state": {"method": "r²SCAN+U", "program": "our DFT code", "energy_above_hull_meV_per_atom": 77, "magnetic_order": "ferrimagnetic"}, "notes_on_the_results": {"notes": ["By Löwdin's projections in our DFT code, Ir1's d orbitals hold 6.83 electrons, and dxy + dx²−y² − (dxz + dyz)/2 − dz² is −0.03, with z along the axis of Vzz; Ir2's d orbitals hold 6.84 electrons, and dxy + dx²−y² − (dxz + dyz)/2 − dz² is −0.04, with z along the axis of Vzz. These counts move charge from anions to cations, so they compare only between sites with like neighbours, and to about 0.03 electron. A positive imbalance makes Vzz more positive, but uneven p orbitals, which aren't counted, often outweigh it.", "The gradient at Ir1 and Ir2 is less sure than the known error says.", "The gradient at Ni1 and Ni2 is less sure than the known error says. In our repeats of gradients over 0.3 × 10²¹ V/m² that passed our other checks, our DFT code's and VASP's sizes differed by over a quarter at 17 of 48 sites of Ni, against 4% of the sites of most other elements.", "At Ni1, Ni2, O1, O2 and O3, a coarser mesh of k-points may change the gradient by up to a quarter, or by 0.04 × 10²¹ V/m² where it is small.", "Where the asymmetry is near 1, Vzz's sign and axis say little.", "The remaining notes are on the crystal's structure and ground state.", "The crystal lies 77 meV per atom above another structure of this formula, one built by analogy with a form of NiSb₂O₆, in space group P4_2/mnm.", "The electrons with a U may settle in several states, and this is the lowest that a search found in this cell.", "The crystal comes out as a metal with its U, which suits insulators: a U favours moments, and an order of charges or orbitals that would open a gap can be missed.", "Spin–orbit coupling takes the ground state's density of states at the Fermi level from 0.45 to 0.61 per eV per atom. So large a change may come from a sharp peak, and is then unreliable."]}, "run_times": {"this_property": ["Our DFT code, r²SCAN+U single point with electric field gradients (27 atoms, 360 k-points, spin-polarised): 3.4 min on 16 vCPUs (Intel Xeon).", "Our DFT code, r²SCAN+U single point with electric field gradients on a coarser k-mesh as a check (27 atoms, 250 k-points, spin-polarised): 4.9 min on 4 vCPUs (Intel Xeon).", "Our DFT code, r²SCAN+U single point (27 atoms, 360 k-points, spin-polarised): 2.2 min on 16 vCPUs (AMD EPYC).", "Together these used 1.8 vCPU-hours."]}}